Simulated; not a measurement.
{"formula": "Cu2ZnGeSe4", "space_group": "I-4", "property": "the band gap in LAK, TASK, mTASK or HLE17, semilocal stand-ins for a hybrid", "method": {"name": "a meta-GGA made for gaps, starting from the crystal as relaxed in r²SCAN", "program": "VASP 6.6.1", "settings": {"functional": "mTASK"}, "run_in": "mTASK", "in_general": "Each meta-GGA is self-consistent on the ground state's structure and magnetic order, without spin–orbit coupling. Against measured gaps, our mean signed errors for s–p semiconductors and for insulators over 4.5 eV were: TASK +0.1 and −0.5 eV, mTASK +0.4 and +0.5, LAK −0.2 and −2.4, HLE17 −0.3 and −1.7, and r²SCAN −0.6 and −2.5. All were low for oxides with empty d shells, and TASK averaged −0.7 in oxides and fluorides. VASP gives the levels, and our own scripts find the band edges. Any check in GPAW calls Libxc through a wrapper of our own for LAK and HLE17, and makes some of its PAW files afresh."}, "values": {"band_gap_in_mTASK_in_eV": 0.71, "excess_of_the_least_direct_gap_over_the_band_gap_in_mTASK_in_eV": 0}, "structure": {"cell": {"a": 5.599, "c": 11.109}, "sites": [["Cu", "2a", 0, 0, 0], ["Cu", "2c", 0, 0.5, 0.25], ["Zn", "2b", 0, 0, 0.5], ["Ge", "2d", 0, 0.5, 0.75], ["Se", "8g", 0.2462, 0.2452, 0.1256]], "relaxed_in": "r²SCAN", "starting_structure": "a calculated one from the Open Quantum Materials Database"}, "notes_on_the_results": {"notes": ["Band gap in mTASK, by VASP, on the structure that r²SCAN gave: 0.71 eV, direct, at Γ.", "Band gap in r²SCAN itself, by our DFT code in the ground state: 0.31 eV, direct, at Γ."]}, "run_times": {"this_calculation": ["VASP, mTASK ground state and band-edge search (8 atoms, 128 k-points): 4.8 min on 16 vCPUs (AMD EPYC)."]}}